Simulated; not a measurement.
{"formula": "Na2BeSiO4", "space_group": "P2_1/c", "property": "point defect", "of": {"defect": "Be vacancy"}, "method": {"name": "r²SCAN supercell at one k-point, searched from several starting structures in PBEsol, corrected for its size, and set against HSE06's band edges", "program": "VASP 6.6.1, with our DFT code for the band edges and the permittivity, and pydefect 0.10.1 for the correction", "known_error": "This sort of defect wasn't checked systematically, but donors' levels deeper than 0.1 eV were 0.4 eV from measured ones on average, and anion vacancies' 0.6 eV, and localised holes were up to 0.8 eV too deep; formation energies were 0.5 eV off for Schottky and Frenkel pairs, nearly all in halides, and a like calculation of neutral oxygen vacancies was 0.8 eV off."}, "notes": ["Charges from +4 to −2 were calculated, in a supercell of 128 atoms whose images lie 12.1 Å apart. There, at one mean-value k-point, away from Γ, VASP relaxed 52 defect structures with PBEsol, and then, with r²SCAN, the best at each charge that the defect held. A relaxation stops, often at its first step in the second functional, once it is predicted to gain under 4 meV more in the first or 8 meV in the second, and that gain is counted. One that runs out of steps may have up to 50 meV left. The size correction (after Kumagai and Oba) uses a static permittivity of 4.8 to 7.7 by axis.", "The remaining notes are on the crystal's structure and ground state.", "The gap in r²SCAN is typically 20 to 30% too narrow, by our tests."], "caution": "Some of these results are doubtful; see the notes after them.", "structure": {"cell": {"a": 7.023, "b": 4.938, "c": 9.896, "beta": 90.03}, "sites": [["Na", "4e", 0.0015, 0.2097, 0.1102], ["Na", "4e", 0.2642, 0.6837, 0.1397], ["Be", "4e", 0.499, 0.6582, 0.412], ["Si", "4e", 0.278, 0.156, 0.3419], ["O", "4e", 0.0605, 0.2354, 0.3756], ["O", "4e", 0.3143, 0.6635, 0.8787], ["O", "4e", 0.3174, 0.207, 0.1807], ["O", "4e", 0.4385, 0.168, 0.9254]], "relaxed_in": "r²SCAN", "starting_structure": "a calculated one from the Materials Project"}, "values": {"host_band_gap_eV": 6.53, "stable_charges": null, "transition_levels": [{"charges": "0/-1", "above_valence_band_eV": null, "below_conduction_band_eV": null}, {"charges": "-1/-2", "above_valence_band_eV": 3.37, "below_conduction_band_eV": 3.16, "kind": "hole localised at the defect"}], "formation_energy_with_fermi_level_at_valence_band_top_eV": {"+2": 3.3, "0": null, "-1": 5.12, "-2": 8.48}, "formation_energy_with_fermi_level_in_mid_gap_eV": 1.85, "growth_for_these_energies": {"favours_the_defect": "most", "chemical_potentials_from_elements_at_0_K_eV": {"Be": -5.01}, "in_equilibrium_with": ["O₂ gas at 1000 K and 1 bar", "solid Na₂SiO₃ from the Materials Project"]}, "opposite_growth": {"chemical_potentials_from_elements_at_0_K_eV": {"Be": -0.84}, "in_equilibrium_with": ["elemental Na", "solid BeO from the Materials Project", "solid NaSi from the Materials Project"], "adds_to_formation_energy_eV": 4.16}, "unpaired_electrons": {"-1": 1, "-2": 0}, "capture_of_a_carrier": {"charge_before": -1, "captures": "electron", "zero_phonon_line_eV": 3.16, "relaxation_energy_eV": 1.45, "mean_phonon_energy_meV": 75, "huang_rhys_factor": 19.2, "classical_barrier_to_nonradiative_capture_eV": 0.51, "emission_peak_if_radiative_eV": 1.71, "emission_width_at_300_K_eV": 0.82}}, "ground_state": {"method": "r²SCAN", "program": "our DFT code", "energy_above_hull_meV_per_atom": 0, "magnetic_order": "none"}, "notes_on_the_results": {"notes": ["Aligned by the mean electrostatic potential, HSE06's valence-band top lies 0.83 eV below r²SCAN's, and its conduction-band bottom 0.20 eV above r²SCAN's, whose gap is 5.49 eV with the supercell's settings. Unless it is said below, a deep level stays put while those edges move, so its depth changes by that edge's shift.", "At the level (−1/−2) the hole is localised on a single O (one with 3 Na and 1 Si neighbours). Its energy is taken from the orbital that it empties, in the distorted cell with that orbital filled, since r²SCAN would spread it out, and moves with the valence-band top from r²SCAN to HSE06.", "At a charge of −2, its 4 nearest O (at first 1.60 to 1.67 Å away) move about 0.3 Å outwards. At a charge of +2, one O atom nearby moves 1.5 Å, into the empty site, and then has 2 O at 1.45 to 1.49 Å. At a charge of −1 the defect has the localised hole. 70% of its orbital is on one O, with 24% on another O nearby. The first O's bond to Si, of 1.59 Å, lengthens by 0.05 Å, and its 3 bonds to Na, of 2.17 to 2.30 Å, lengthen by between 0.02 and 0.26 Å.", "At a charge of −1 the defect can capture an electron from the conduction-band bottom, which frees 3.16 eV. The atoms then move, by 2.7 amu^½ Å in mass-weighted distance, and give 1.45 eV to phonons, so the emission peaks at 1.71 eV. Of that relaxation, 0.42 eV is the correction for the cell's size, mostly for the ions' polarisation beyond it. The motion and its forces are only those within the cell. By the forces that set off that motion, the phonons' mean energy is 75 meV, and so the Huang–Rhys factor is 19. That makes the band 0.78 eV wide at half its height in the cold, and 0.82 eV at 300 K. The two states' parabolas cross 0.51 eV up, which is the classical barrier to capture without light. Any error in HSE06's gap passes into these energies. Stiff modes rule the phonons' mean energy, so the Huang–Rhys factor is a lower bound. In our tests in GaN, this method's emission peaks were 0.15 to 0.9 eV too low.", "At a charge of +4 at least one starting structure didn't settle, or rearranged the whole cell, and is left out. At a charge of 0 or above, the vacancy's holes can bond the anions around it in many ways. So further starting structures brought those anions together, or moved one towards the empty site. The most promising new structures, if any, were also relaxed in r²SCAN, and count where it finds them clearly lower. A still lower one isn't ruled out.", "These further numbers aren't settled. States at a charge of +1 and 0 aren't counted, since this method can't put a further, loosely held hole on the same footing as the trapped first one. If they are counted, then by r²SCAN's own states, at +4, +3, +2, +1, 0, −1 and −2, without the trapped one, (+2/+1) lies 0.13 eV above the valence-band top, (+1/0) lies 0.91 eV above the valence-band top and (0/−1) lies 1.68 eV above the valence-band top.", "By this method a hole also traps itself in the perfect crystal, by 1.04 eV, so no more than the rest of its depth binds it to the defect. Whether a charge more positive than 0 is stable isn't known, since that turns on an energy that this method can't give.", "These numbers aren't settled, and are only for information. The charges that came out stable are +2, −1 and −2. With the Fermi level at the valence-band top, the formation energy came out at 5.66 eV at a charge of +4 and 4.87 eV or less at 0. A bound isn't a run's energy, but that of the next charge with a weakly bound carrier added. Counted from the valence-band top, the runs put the level (+2/−1) at 0.60 eV.", "O₂ is taken as no richer than at 1000 K and 1 bar, and all else is at 0 K. With the Fermi level less than 2.28 eV below the conduction-band bottom its energy is below zero, so it would form until it had pushed the Fermi level back.", "Only the nearest neighbours are listed, so longer bonds may be left out. HSE06 often makes so wide a gap too narrow, by a few tenths of an eV or, in the widest, by over 2 eV, so levels may lie further from one edge or both than is given, and one just inside the true gap may be missed. The edges' error also passes into the formation energies of charged states, and of those with a shallow or localised carrier."]}, "run_times": {"this_property": ["Our DFT code, r²SCAN single point (32 atoms, 32 k-points): 15 s on 4 vCPUs (Intel Xeon 6975P-C).", "Our DFT code, HSE06 single point with band energies (32 atoms, 18 k-points, bands at 1 k-point): 2.2 min on 16 vCPUs (Intel Xeon).", "Our DFT code, r²SCAN single point with band energies (32 atoms, 72 k-points, bands at 4 k-points): 41 s on 4 vCPUs (Intel Xeon Platinum 8488C).", "Our DFT code, r²SCAN DFPT Γ-point phonons, permittivity and Born charges with their ground state (32 atoms, 32 k-points, further k-points of its own for the field's response): 40 s on 16 vCPUs (AMD EPYC).", "pydefect, finite-size charge corrections, 51 runs: 1 to 4 s each on 4 vCPUs, summing to 1.9 min.", "Its runs, timed or not, include those on the perfect crystal, and any on an element, but not those behind its hull of competing phases."]}}